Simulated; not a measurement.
{"formula": "CaLa2N", "space_group": "R-3m", "property": "electric field gradients and quadrupole couplings", "method": {"name": "r²SCAN+rVV10", "program": "dft", "known_error": "These runs use the DFT code's usual PAW data, as the ground state did."}, "notes": ["The gradients are for atoms at rest. Vzz is the tensor's principal value of largest size. A coupling is the size of eQVzz/h, for the isotope's tabulated quadrupole moment Q (Stone, IAEA, INDC(NDS)-0833, 2021).", "The gradients are those of the magnetic state, whose order, uneven filling of the orbitals or slight distortion can give a site a gradient or an asymmetry that the structure's symmetry forbids. Where it makes a site's atoms differ, the largest is given. An NQR line leaves out the hyperfine field of that order, which would split it.", "The remaining notes are on the crystal's structure and ground state.", "r²SCAN+rVV10 can give a metal moments that are too large, or that the real one lacks, and can choose the wrong order."], "caution": "Some of these results are doubtful; see the notes after them.", "structure": {"cell": {"a": 3.782, "c": 29.115}, "sites": [["Ca", "3a", 0, 0, 0], ["La", "6c", 0, 0, 0.2146], ["N", "3b", 0, 0, 0.5]], "relaxed_in": "r²SCAN+rVV10", "starting_structure": "a calculated one from the Alexandria database"}, "values": {"sites": {"Ca": {"Vzz_1e21_V_per_m2": -1.4, "asymmetry": 0.0, "isotope": "43Ca", "quadrupole_coupling_size_MHz": 1.38, "highest_NQR_line_MHz": 0.296}, "La": {"Vzz_1e21_V_per_m2": 0.04}, "N": {"Vzz_1e21_V_per_m2": -0.11, "asymmetry": 0.0, "Vzz_axis": "along c", "isotope": "14N", "quadrupole_coupling_size_MHz": 0.056, "highest_NQR_line_MHz": 0.042}}}, "ground_state": {"method": "r²SCAN+rVV10", "program": "dft", "energy_above_hull_meV_per_atom": 46, "magnetic_order": "antiferromagnetic"}, "notes_on_the_results": {"notes": ["By Löwdin's projections in the DFT code, N's p orbital along the axis of Vzz holds 1.36 electrons, and the two across it 1.35 each on average. These counts move charge from anions to cations, so they compare only between sites with like neighbours, and to about 0.03 electron. In our tests an imbalance of under 0.2 electron followed the gradient poorly.", "At Ca and La, a coarser mesh of k-points may change the gradient by up to a quarter, or by 0.04 × 10²¹ V/m² where it is small.", "At La the asymmetry comes out as 0.00, and 139La's coupling and highest NQR line as 0.189 and 0.04 MHz. Only Vzz is given as a value, and it shows only that the gradient is near zero, since in a metal so small a one may be mostly the k-mesh's noise.", "The remaining notes are on the crystal's structure and ground state.", "Another structure of this formula, one from Alexandria in space group P-3m1, lies 6 meV per atom below the crystal."]}, "run_times": {"this_property": ["r²SCAN+rVV10 single point with electric field gradients (8 atoms, 1,936 k-points, spin-polarised): 1.8 min on 16 vCPUs (Intel Xeon).", "r²SCAN+rVV10 single point with electric field gradients on a coarser k-mesh as a check (8 atoms, 1,058 k-points, spin-polarised): 2.8 min on 4 vCPUs (Intel Xeon).", "r²SCAN+rVV10 single point, 2 runs (8 atoms, 1,323 k-points, spin-polarised): 2.0 to 3.6 min each on 16 vCPUs (Intel Xeon).", "Together these used 2.1 vCPU-hours."]}}